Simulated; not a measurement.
{"formula": "AgSH", "space_group": "Aem2", "property": "band gap", "method": {"name": "HSE06, without phonons or spin–orbit coupling, but for the values that name the coupling", "program": "dft", "known_error": "In our tests on 80 compounds of Cu or Ag, HSE06 missed the measured gap by 0.35 eV on average, and was usually too narrow."}, "notes": ["Coordinates of k are in the reciprocal axes of the conventional cell."], "caution": "The crystal's structure or ground state is in some doubt; see the notes after the results.", "values": {"band_gap_eV": 2.39, "gap_type": "indirect", "valence_top_at": "zone-boundary point k = (0.5, 0, 0)", "conduction_bottom_at": "zone-boundary point k = (0, 1, 0)", "least_direct_gap_eV": 2.78, "least_direct_gap_at": "zone-boundary point k = (0, 1, 0)", "band_gap_with_spin_orbit_eV": 2.37}, "structure": {"cell": {"a": 5.887, "b": 6.213, "c": 5.946}, "sites": [["Ag", "4a", 0, 0, 0], ["H", "4c", 0.3826, 0.25, 0.1903], ["S", "4c", 0.3055, 0.25, 0.9757]], "relaxed_in": "r²SCAN+rVV10", "starting_structure": "a calculated one from the Open Quantum Materials Database"}, "ground_state": {"method": "r²SCAN+rVV10", "program": "dft", "energy_above_hull_meV_per_atom": 24, "band_gap_eV": 1.78, "magnetic_order": "none"}, "notes_on_the_results": {"notes": ["The gap with spin–orbit coupling is HSE06's, less the 0.02 eV that the coupling takes from the gap in r²SCAN on this structure.", "The remaining notes are on the crystal's structure and ground state.", "The crystal's relaxation moved far from the starting structure."]}, "run_times": {"this_property": ["HSE06 single point with band energies (6 atoms, 108 k-points, bands at 2 k-points): 8 s on 16 vCPUs (AMD EPYC).", "r²SCAN single point, 2 runs (6 atoms): 5 s (96 k-points) and 9 s (392 k-points) on 4 vCPUs (Intel Xeon).", "r²SCAN single point with band energies, 3 runs (6 atoms, 96 k-points): from 6 s (bands at 15 k-points) to 13 s (bands at 110 k-points) on 4 vCPUs (Intel Xeon), summing to 25 s.", "r²SCAN+SOC single point with band energies (6 atoms, 96 k-points, with a search for the band edges over many further k-points): 18 s on 16 vCPUs (Intel Xeon).", "Together these used 9.5 vCPU-minutes.", "Of these, the runs added for a study of the band edges with spin–orbit coupling (methods run: r²SCAN, r²SCAN+SOC) used 7.4 vCPU-minutes.", "A calculation may also rest on runs that weren't added for it."]}}